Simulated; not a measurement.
{"formula": "Zn3Al2S6", "space_group": "R3", "property": "elastic stiffness", "method": {"name": "r²SCAN, from the stresses under strains of about 1% with the atoms relaxed, at 0 K", "program": "dft", "known_error": "In our tests of r²SCAN on semiconductors and insulators without moments, the bulk modulus was typically 6% from the measured one (167 crystals), and the shear modulus 4%, mostly too high (57)."}, "notes": ["The constants are the independent ones, in Voigt's notation, with x along a and y in the plane of a and b.", "The first three moduli are a polycrystal's, as Hill's means of Reuss's and Voigt's bounds, and they give the sound speeds and the Debye temperature. The hydrostatic bulk modulus is a single crystal's, in the limit of zero pressure. The minimum conductivity is Cahill's estimate of what vibrations alone would carry in the same solid fully disordered, at high temperature, and isn't the crystal's.", "An elastically stable crystal can still have unstable vibrations.", "The remaining notes are on the crystal's structure and ground state.", "The gap in r²SCAN is typically 20 to 30% too narrow, by our tests."], "structure": {"cell": {"a": 6.558, "c": 18.353}, "sites": [["Zn", "9b", 0.005, 0.3172, 0], ["Al", "3a", 0, 0, 0.1653], ["Al", "3a", 0, 0, 0.5019], ["S", "3a", 0, 0, 0.2898], ["S", "3a", 0, 0, 0.6268], ["S", "3a", 0, 0, 0.9505], ["S", "9b", 0.0148, 0.3352, 0.1276]], "relaxed_in": "r²SCAN", "starting_structure": "a calculated one from the Materials Project"}, "values": {"bulk_modulus_GPa": 53.7, "shear_modulus_GPa": 30.3, "young_modulus_GPa": 76.4, "poisson_ratio": 0.26, "elastically_stable": true, "elastic_constants_GPa": {"C11": 90.2, "C12": 34.2, "C13": 28.6, "C33": 124, "C44": 27.4, "C14": 0.0, "C15": -0.1}, "density_g_per_cm3": 3.22, "hydrostatic_bulk_modulus_GPa": 53.4, "bulk_modulus_bounds_GPa": [53.4, 54.1], "shear_modulus_bounds_GPa": [29.8, 30.7], "universal_anisotropy_index": 0.18, "bulk_over_shear_modulus": 1.78, "young_moduli_along_x_y_z_GPa": [74.5, 74.5, 111], "linear_compressibilities_along_x_y_z_per_TPa": [6.92, 6.92, 4.88], "longitudinal_sound_speed_km_per_s": 5.4, "transverse_sound_speed_km_per_s": 3.06, "mean_sound_speed_km_per_s": 3.41, "debye_temperature_K": 369, "minimum_lattice_thermal_conductivity_W_per_m_K": 0.85}, "ground_state": {"method": "r²SCAN", "program": "dft", "energy_above_hull_meV_per_atom": 25, "magnetic_order": "none"}, "run_times": {"this_property": ["r²SCAN relaxation in a fixed cell for the elastic constants (11 atoms, 98 k-points, 5 steps): 24 s on 16 vCPUs (Intel Xeon).", "r²SCAN relaxation in a fixed cell for the elastic constants, 4 runs (11 atoms, 98 k-points): from 6 s (1 step) to 72 s (5 steps) on 4 vCPUs, summing to 2.5 min.", "Together these used 16 vCPU-minutes."]}}